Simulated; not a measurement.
{"formula": "CdZnS2", "space_group": "P-4m2", "property": "elastic stiffness", "method": {"name": "r²SCAN, from the stresses under strains of about 1% with the atoms relaxed, at 0 K", "program": "dft", "known_error": "In our tests of r²SCAN on semiconductors and insulators without moments, the bulk modulus was typically 6% from the measured one (167 crystals), and the shear modulus 4%, mostly too high (57)."}, "notes": ["The constants are the independent ones, in Voigt's notation, with x along a and y in the plane of a and b.", "The first three moduli are a polycrystal's, as Hill's means of Reuss's and Voigt's bounds, and they give the sound speeds and the Debye temperature. The hydrostatic bulk modulus is a single crystal's, in the limit of zero pressure. The minimum conductivity is Cahill's estimate of what vibrations alone would carry in the same solid fully disordered, at high temperature, and isn't the crystal's.", "An elastically stable crystal can still have unstable vibrations.", "The remaining notes are on the crystal's structure and ground state.", "The gap in r²SCAN is typically 20 to 30% too narrow, by our tests."], "structure": {"cell": {"a": 3.955, "c": 5.705}, "sites": [["Cd", "1a", 0, 0, 0], ["Zn", "1c", 0.5, 0.5, 0.5], ["S", "2g", 0, 0.5, 0.276]], "relaxed_in": "r²SCAN", "starting_structure": "a calculated one from the Materials Project"}, "values": {"bulk_modulus_GPa": 68.6, "shear_modulus_GPa": 24.2, "young_modulus_GPa": 65.0, "poisson_ratio": 0.34, "elastically_stable": true, "elastic_constants_GPa": {"C11": 108, "C12": 36.1, "C13": 59.5, "C33": 92.1, "C44": 33.5, "C66": 13.9}, "density_g_per_cm3": 4.5, "hydrostatic_bulk_modulus_GPa": 68.6, "bulk_modulus_bounds_GPa": [68.6, 68.6], "shear_modulus_bounds_GPa": [22.1, 26.4], "universal_anisotropy_index": 0.97, "bulk_over_shear_modulus": 2.83, "young_moduli_along_x_y_z_GPa": [69.4, 69.4, 42.9], "linear_compressibilities_along_x_y_z_per_TPa": [5.27, 5.27, 4.04], "longitudinal_sound_speed_km_per_s": 4.74, "transverse_sound_speed_km_per_s": 2.32, "mean_sound_speed_km_per_s": 2.61, "debye_temperature_K": 276, "minimum_lattice_thermal_conductivity_W_per_m_K": 0.66}, "ground_state": {"method": "r²SCAN", "program": "dft", "energy_above_hull_meV_per_atom": 20, "magnetic_order": "none"}, "notes_on_the_results": {"notes": ["The remaining notes are on the crystal's structure and ground state.", "Another structure of this formula, one built by analogy in space group I-42d, lies 12 meV per atom below the crystal."]}, "run_times": {"this_property": ["r²SCAN relaxation in a fixed cell for the elastic constants, 5 runs (4 atoms, 192 k-points): from 9 s (2 steps) to 24 s (4 steps) on 4 vCPUs (AMD EPYC), summing to 80 s."]}}